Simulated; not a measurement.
{"formula": "K3SiPo3", "space_group": "C2/m", "property": "electric field gradients and quadrupole couplings", "method": {"name": "r²SCAN+rVV10", "program": "dft", "known_error": "In our tests on 74 crystals, 83 quadrupole couplings of various elements lay typically 10% from the measured ones, and within 25% four times in five, though small ones can be far off."}, "notes": ["The gradients are for atoms at rest. Vzz is the tensor's principal value of largest size. A coupling is the size of eQVzz/h, for the isotope's tabulated quadrupole moment Q (Stone, IAEA, INDC(NDS)-0833, 2021). A site's number counts its element's sites in the structure's order.", "Spin–orbit coupling is left out, which can move the gradients at and beside Po. In our tests it moved some heavy elements' by next to nothing, and Bi's in Bi₂Se₃ by over half.", "We haven't compared a gradient at Po1 and Po2 with measurement, so the known error doesn't cover it.", "The remaining notes are on the crystal's structure and ground state.", "Nearly all the compounds of Po from which the hull is built are copies of like elements' compounds, so a missing competing phase is likelier than usual.", "Without spin–orbit coupling, the gap in r²SCAN+rVV10 of a compound of Pb, Bi or Po can be far wider than the real one, as it is in PbTe and Bi₂Te₃.", "With spin–orbit coupling a gap in r²SCAN+rVV10 is usually too narrow, so it needn't be nearer the real one than the gap without."], "structure": {"cell": {"a": 9.818, "b": 13.814, "c": 8.977, "beta": 116.81}, "sites": [["K", "4e", 0.25, 0.25, 0], ["K", "4h", 0, 0.1529, 0.5], ["K", "4i", 0.2981, 0, 0.3283], ["Si", "4i", 0.3934, 0, 0.864], ["Po", "4i", 0.1325, 0, 0.8839], ["Po", "8j", 0.1004, 0.3447, 0.3013]], "relaxed_in": "r²SCAN+rVV10", "starting_structure": "a guess, made by putting other elements into another crystal's structure, with its cell estimated from like compounds, by learned potentials and a fit to DFT's volumes"}, "values": {"sites": {"K1": {"Vzz_1e21_V_per_m2": 1.38, "asymmetry": 0.67, "Vzz_axis": "at 82° to its shortest bond (to Po)", "isotope": "39K", "quadrupole_coupling_size_MHz": 2.0, "highest_NQR_line_MHz": 1.07}, "K2": {"Vzz_1e21_V_per_m2": -1.87, "asymmetry": 0.31, "Vzz_axis": "towards a neighbouring Po", "isotope": "39K", "quadrupole_coupling_size_MHz": 2.72, "highest_NQR_line_MHz": 1.38}, "K3": {"Vzz_1e21_V_per_m2": -1.3, "asymmetry": 0.4, "Vzz_axis": "at 16° to its shortest bond (to Po)", "isotope": "39K", "quadrupole_coupling_size_MHz": 1.89, "highest_NQR_line_MHz": 0.97}, "Si": {"Vzz_1e21_V_per_m2": -2.25, "asymmetry": 0.03}, "Po1": {"Vzz_1e21_V_per_m2": 117, "asymmetry": 0.16}, "Po2": {"Vzz_1e21_V_per_m2": 111, "asymmetry": 0.02}}}, "ground_state": {"method": "r²SCAN+rVV10", "program": "dft", "energy_above_hull_meV_per_atom": 0, "magnetic_order": "none"}, "run_times": {"this_property": ["r²SCAN+rVV10 single point with electric field gradients (14 atoms, 84 k-points): 23 s on 16 vCPUs (Intel Xeon)."]}}